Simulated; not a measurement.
{"formula": "Y4Sc3", "space_group": "R-3", "property": "relaxed structure and formation energy", "method": {"name": "r²SCAN", "program": "dft", "known_error": "On alloys and other crystals with few anions or none in our tests, it missed measured formation enthalpies by 0.05 eV per atom and volumes by 1.5% on average. Its competing phases and elements may have used any of our builds. Put on one zero, their energies agreed within 0.13 meV per atom in nine of ten, but about one magnetic run in fifty ended in another state."}, "notes": ["A learned potential took the relaxation's first steps, and DFT finished it. No distortion of lower symmetry was looked for, except any that an order of spins or orbitals brings, so the crystal may be unstable against one.", "The hull is built from a list of measured and predicted phases of these elements, in the same method. Most of those were relaxed by a learned potential and then loosely by DFT, which in a few left the potential's cell as it was.", "In our tests the cohesive energies of 22 transition metals missed by 0.4 eV per atom on average, and a compound carries its elements' errors in proportion.", "The states at the Fermi level are averaged over about 0.1 eV.", "A label such as Y1 counts that element's sites, in the structure's order.", "The formation energy is relative to hcp Y (ferromagnetic in r²SCAN, unlike the real metal; the moments lower that metal by about 40 meV per Y atom) and hcp Sc (ferromagnetic in r²SCAN, unlike the real metal; the moments lower that metal by about 40 meV per Sc atom).", "Our list of phases has no other structure of this formula, so none was compared."], "caution": "Some of these results are doubtful; see the notes after them.", "structure": {"cell": {"a": 14.551, "c": 6.776}, "sites": [["Y", "3a", 0, 0, 0], ["Y", "3b", 0, 0, 0.5], ["Y", "18f", 0.0537, 0.2485, 0.2045], ["Sc", "18f", 0.056, 0.2439, 0.7046]], "relaxed_in": "r²SCAN", "before_relaxation": {"source": "a calculated one from the Alexandria database", "space_group": "R-3", "cell": {"a": 14.437, "c": 6.739}, "sites": [["Y", "3a", 0, 0, 0], ["Y", "3b", 0, 0, 0.5], ["Y", "18f", 0.0543, 0.2504, 0.2098], ["Sc", "18f", 0.0566, 0.2435, 0.7115]]}}, "values": {"formation_energy_eV_per_atom": 0.111, "energy_above_hull_meV_per_atom": 111, "cohesive_energy_eV_per_atom": 3.97, "band_gap_eV": 0.0, "states_at_fermi_level_per_eV_per_atom": 1.26, "unenhanced_sommerfeld_coefficient_mJ_per_K2_per_mol_of_atoms": 2.97, "density_g_per_cm3": 3.93, "volume_Å3_per_atom": 29.58, "magnetic_order": "ferromagnetic", "kind_of_order_is_decided_in_this_method": false, "net_moment_μB_per_formula_unit": 1.94, "dimensions_of_bonding": 3, "is_polar": false, "nearest_neighbours_Å": {"Y–Sc": 3.28, "Y–Y": 3.39}, "neighbours": {"Y1": "8 Y (2 at 3.39 and 6 at 3.57 Å) and 6 Sc at 3.79 Å", "Y2": "8 Y (2 at 3.39 and 6 at 3.86 Å) and 6 Sc at 3.51 Å", "Y3": "7 Sc at 3.28 to 3.39 Å and 5 Y at 3.44 to 3.86 Å", "Sc": "9 Y at 3.28 to 3.79 Å and 1 Sc at 3.44 Å"}, "lowest_mixture_of_other_formulas": [{"formula": "Y", "share_of_atoms": 0.571}, {"formula": "Sc", "share_of_atoms": 0.429}], "energy_above_that_mixture_meV_per_atom": 111}, "notes_on_the_results": {"notes": ["The magnetic order is undecided, since the lowest states are too close to rank with confidence. DFT often gives a metal weak moments that the real one lacks, so this one's may not be real."]}, "run_times": {"relaxation_and_ground_state": ["The learned potential PET-MAD, first guess at the structure, which DFT may not use (14 atoms): 11 s on 4 vCPUs (AMD EPYC).", "r²SCAN single point, 2 runs (14 atoms): 21 s (112 k-points, light settings) and 65 s (28 k-points, spin-polarised) on 4 vCPUs (Intel Xeon).", "r²SCAN single point, 21 runs (spin-polarised): from 16 s (14 atoms, 108 k-points, light settings) to 3.9 min (14 atoms, 256 k-points) on 16 vCPUs (Intel Xeon), summing to 32 min.", "r²SCAN relaxation, 2 runs (14 atoms, spin-polarised): 40 s (112 k-points, 6 steps) and 13 min (256 k-points, 5 steps) on 16 vCPUs (Intel Xeon).", "r²SCAN single point with band energies (14 atoms, 256 k-points, bands at 112 k-points, spin-polarised): 48 s on 16 vCPUs (Intel Xeon).", "Together these used 12 vCPU-hours."]}}